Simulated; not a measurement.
{"formula": "Sr2GeO4", "space_group": "Fddd", "property": "band gap under pressure", "method": {"name": "r²SCAN, from cells of slightly less and more volume with the shape and atoms relaxed, at 0 K", "program": "dft", "known_error": "In our tests of r²SCAN on nine mostly stiff crystals without moments, the gap's dE/d ln V was on average 1.0 eV from the measured one and its dE/dP 7 meV per GPa, though a soft crystal's error per GPa can be many times that."}, "notes": ["The remaining notes are on the crystal's structure and ground state.", "The gap in r²SCAN is typically 20 to 30% too narrow, by our tests."], "values": {"gap_slope_with_pressure_meV_per_GPa": 51.2, "gap_slope_with_log_volume_eV": -4.37, "least_direct_gap_slope_with_log_volume_eV": -4.25, "hydrostatic_bulk_modulus_GPa": 85.3}, "structure": {"origin_choice": 2, "cell": {"a": 6.574, "b": 10.463, "c": 13.05}, "sites": [["Sr", "16f", 0.125, 0.439, 0.125], ["Ge", "8a", 0.125, 0.125, 0.125], ["O", "32h", 0.0327, 0.2689, 0.4441]], "relaxed_in": "r²SCAN", "starting_structure": "a calculated one from the Alexandria database"}, "ground_state": {"method": "r²SCAN", "program": "dft", "energy_above_hull_meV_per_atom": 22, "band_gap_eV": 4.17, "magnetic_order": "none"}, "notes_on_the_results": {"notes": ["With 2% less and more volume (steps of 0.02 in ln V), and the shape and atoms relaxed, the pressure changes by +1.78 and −1.63 GPa, which is a bulk modulus of 85.3 GPa. Each 1% of volume changes a by 0.32%, b by 0.44% and c by 0.23%.", "The r²SCAN gap changes by +88 meV when squeezed and by −86 meV when stretched, so dE/d ln V is −4.37 eV and dE/dP is 51.2 meV per GPa.", "The least direct gap changes by +86 meV when squeezed and by −85 meV when stretched, so its dE/d ln V is −4.25 eV and its dE/dP is 49.8 meV per GPa.", "The remaining notes are on the crystal's structure and ground state.", "The crystal lies 22 meV per atom above another structure of this formula, one from the Materials Project in space group Pna2_1."]}, "run_times": {"this_property": ["r²SCAN relaxation in a fixed cell, 6 runs (14 atoms, 192 k-points): from 8 s (1 step) to 14 s (4 steps) on 16 vCPUs (AMD EPYC), summing to 67 s.", "r²SCAN single point with band energies, 3 runs (14 atoms, 45 k-points): from 12 s to 16 s (both of those: bands at 34 k-points) on 4 vCPUs (AMD EPYC), summing to 41 s.", "Together these used 21 vCPU-minutes."]}}